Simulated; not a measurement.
{"formula": "SrNiIrAl5", "space_group": "Imm2", "property": "relaxed structure and formation energy", "method": {"name": "r²SCAN", "program": "dft", "known_error": "On alloys and other crystals with few anions or none in our tests, it missed measured formation enthalpies by 0.05 eV per atom and volumes by 1.5% on average. Its competing phases and elements may have used any of our builds. Put on one zero, their energies agreed within 0.13 meV per atom in nine of ten, but about one magnetic run in fifty ended in another state."}, "notes": ["A learned potential took the relaxation's first steps, and DFT finished it. No distortion of lower symmetry was looked for, except any that an order of spins or orbitals brings, so the crystal may be unstable against one.", "The values with spin–orbit coupling rest on a further run, with no atom moved. All the others leave it out.", "The hull is built from a list of measured and predicted phases of these elements, in the same method. Most of those were relaxed by a learned potential and then loosely by DFT, which in a few left the potential's cell as it was.", "In our tests the cohesive energies of 22 transition metals missed by 0.4 eV per atom on average, and a compound carries its elements' errors in proportion.", "The states at the Fermi level are averaged over about 0.1 eV.", "A label such as Al1 counts that element's sites, in the structure's order.", "Our list of phases has no other structure of this formula, so none was compared."], "structure": {"cell": {"a": 4.07, "b": 7.192, "c": 9.96}, "sites": [["Sr", "2a", 0, 0, 0], ["Ni", "2b", 0, 0.5, 0.2359], ["Ir", "2b", 0, 0.5, 0.7723], ["Al", "2b", 0, 0.5, 0.0101], ["Al", "4d", 0, 0.1843, 0.667], ["Al", "4d", 0, 0.1929, 0.3362]], "relaxed_in": "r²SCAN", "before_relaxation": {"source": "a calculated one from the Open Quantum Materials Database", "space_group": "Imm2", "cell": {"a": 4.063, "b": 7.243, "c": 10.027}, "sites": [["Sr", "2a", 0, 0, 0], ["Ni", "2b", 0, 0.5, 0.2377], ["Ir", "2b", 0, 0.5, 0.7713], ["Al", "2b", 0, 0.5, 0.0108], ["Al", "4d", 0, 0.1858, 0.6639], ["Al", "4d", 0, 0.1942, 0.3406]]}}, "values": {"formation_energy_eV_per_atom": -0.625, "energy_above_hull_meV_per_atom": 35, "cohesive_energy_eV_per_atom": 4.57, "band_gap_eV": 0.0, "states_at_fermi_level_per_eV_per_atom": 0.39, "unenhanced_sommerfeld_coefficient_mJ_per_K2_per_mol_of_atoms": 0.92, "density_g_per_cm3": 5.39, "volume_Å3_per_atom": 18.22, "magnetic_order": "none", "formation_energy_with_spin_orbit_eV_per_atom": -0.62, "band_gap_with_spin_orbit_eV": 0.0, "states_at_fermi_level_with_spin_orbit_per_eV_per_atom": 0.39, "dimensions_of_bonding": 3, "is_polar": true, "nearest_neighbours_Å": {"Ni–Al": 2.25, "Ir–Al": 2.37, "Sr–Ni": 3.33}, "neighbours": {"Sr": "2 Ni at 3.33 Å, 2 Ir at 3.39 Å, 14 Al at 3.42 to 3.63 Å and 2 Sr at 4.07 Å", "Ni": "7 Al (1 at 2.25, 2 at 2.42 and 4 at 2.52 Å) and 2 Sr at 3.33 Å", "Ir": "7 Al (1 at 2.37, 2 at 2.50 and 4 at 2.54 Å) and 2 Sr at 3.39 Å", "Al1": "1 Ni at 2.25 Å, 1 Ir at 2.37 Å (Ni–Al–Ir 180°), 8 Al (4 at 2.89 and 4 at 3.01 Å) and 2 Sr at 3.60 Å", "Al2": "1 Ir at 2.50 Å, 2 Ni at 2.52 Å, 5 Al (1 at 2.65, 2 at 2.79 and 2 at 2.89 Å) and 3 Sr (2 at 3.47 and 1 at 3.57 Å) [1 more Al at 3.29 Å]", "Al3": "1 Ni at 2.42 Å, 2 Ir at 2.54 Å, 6 Al at 2.78 to 3.29 Å and 3 Sr (2 at 3.42 and 1 at 3.63 Å)"}, "lowest_mixture_of_other_formulas": [{"formula": "Sr2Ir3Al9", "space_group": "Cmcm", "share_of_atoms": 0.583, "formation_energy_eV_per_atom": -0.737, "structure_is_by_analogy": true}, {"formula": "Ni2Al3", "space_group": "P-3m1", "share_of_atoms": 0.312, "formation_energy_eV_per_atom": -0.64, "structure_is_from": "the Materials Project"}, {"formula": "Sr7Al10", "space_group": "R-3m", "share_of_atoms": 0.088, "formation_energy_eV_per_atom": -0.29, "structure_is_by_analogy": true}, {"formula": "SrAl2", "space_group": "Imma", "share_of_atoms": 0.016, "formation_energy_eV_per_atom": -0.3, "structure_is_from": "the Materials Project"}], "energy_above_that_mixture_meV_per_atom": 35}, "notes_on_the_results": {"notes": ["The formation energy is relative to fcc Sr (ferromagnetic in r²SCAN, unlike the real metal; the moments lower that metal by about 8 meV per Sr atom), ferromagnetic fcc Ni, fcc Ir and fcc Al.", "No moments survive from a start with parallel spins."]}, "run_times": {"relaxation_and_ground_state": ["The learned potential PET-OMat, first guess at the structure, which DFT may not use (8 atoms): 11 s on 4 vCPUs (AMD EPYC).", "r²SCAN single point, 4 runs (8 atoms): from 10 s (72 k-points, spin-polarised) to 19 s (576 k-points) on 4 vCPUs (AMD EPYC), summing to 57 s.", "r²SCAN relaxation, 2 runs (8 atoms): 12 s (576 k-points, 4 steps) and 13 s (288 k-points, 6 steps) on 16 vCPUs (AMD EPYC).", "r²SCAN single point with band energies (8 atoms, 288 k-points, bands at 244 k-points): 14 s on 16 vCPUs (AMD EPYC).", "r²SCAN single point with density of states (8 atoms, 135 k-points, 1,080-point k-mesh for the density of states): 20 s on 4 vCPUs (AMD EPYC).", "r²SCAN+SOC single point with density of states (8 atoms, 135 k-points, 1,080-point k-mesh for the density of states): 27 s on 16 vCPUs (AMD EPYC).", "Together these used 23 vCPU-minutes."]}}